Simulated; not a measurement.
{"formula": "MgCdZn2Te4", "space_group": "I-42m", "property": "point defect", "of": {"defect": "Mg on Zn's site"}, "method": {"name": "r²SCAN+rVV10 supercell at one k-point, searched from several starting structures in PBEsol, corrected for its size, and set against HSE06's band edges", "program": "VASP 6.6.1, with our DFT code for the band edges and the permittivity, and pydefect 0.10.1 for the correction"}, "notes": ["Charges from +2 to −2 were calculated, in a supercell of 48 atoms whose images lie 11.7 Å apart. There, at one mean-value k-point, away from Γ, VASP relaxed 15 defect structures with PBEsol, and then, with r²SCAN+rVV10, the best at each charge that the defect held. A relaxation stops, often at its first step in the second functional, once it is predicted to gain under 4 meV more in the first or 8 meV in the second, and that gain is counted. One that runs out of steps may have up to 50 meV left. The size correction (after Kumagai and Oba) uses a static permittivity of 9.5 to 9.6 by axis.", "An electron that might trap itself beside it wasn't sought. Only the nearest neighbours are listed, so longer bonds may be left out.", "The remaining notes are on the crystal's structure and ground state.", "The gap in r²SCAN+rVV10 is typically 20 to 30% too narrow, by our tests.", "With spin–orbit coupling a gap in r²SCAN+rVV10 is usually too narrow, so it needn't be nearer the real one than the gap without."], "caution": "Some of these results are doubtful; see the notes after them.", "structure": {"cell": {"a": 6.249, "c": 12.684}, "sites": [["Mg", "2a", 0, 0, 0], ["Cd", "2b", 0, 0, 0.5], ["Zn", "4d", 0, 0.5, 0.25], ["Te", "8i", 0.2469, 0.2469, 0.134]], "relaxed_in": "r²SCAN+rVV10", "starting_structure": "a calculated one from the Alexandria database"}, "values": {"host_band_gap_eV": 2.24, "stable_charges": [0], "transition_levels": [], "formation_energy_with_fermi_level_at_valence_band_top_eV": {"0": -0.02}, "formation_energy_with_fermi_level_in_mid_gap_eV": -0.02, "growth_for_these_energies": {"favours_the_defect": "most", "chemical_potentials_from_elements_at_0_K_eV": {"Mg": -1.02, "Zn": -0.04}, "in_equilibrium_with": ["the phases into which the crystal would decompose, in its place", "solid MgTe from the Materials Project", "solid ZnTe from the Materials Project"]}}, "ground_state": {"method": "r²SCAN+rVV10", "program": "our DFT code", "energy_above_hull_meV_per_atom": 17, "magnetic_order": "none"}, "notes_on_the_results": {"notes": ["Aligned by the mean electrostatic potential, HSE06's valence-band top lies 0.25 eV below r²SCAN+rVV10's, and its conduction-band bottom 0.18 eV above r²SCAN+rVV10's, whose gap is 1.81 eV with the supercell's settings. These values leave out spin–orbit coupling, which narrows the ground state's gap by 0.27 eV. Unless it is said below, a deep level stays put while those edges move, so its depth changes by that edge's shift.", "The defect is neutral at every Fermi level, with no level in the gap.", "At a charge of 0, it has 4 Te at 2.78 Å, where Zn had 4 Te at 2.65 Å.", "These energies put the crystal 17 meV per atom above its competing phases of other formulas, which is within the functional's error, so it is taken as level with them, which narrows the chemical potentials' range or fixes them.", "With the Fermi level at the valence-band top, the formation energy is 1.33 eV at a charge of +2. By these runs that charge is never stable, and in a larger cell the defect may not keep it.", "When neutral it costs about nothing, so it mixes freely with the host."], "on_the_method": {"known_error": "This sort of defect wasn't checked systematically, but donors' levels deeper than 0.1 eV were 0.4 eV from measured ones on average, and anion vacancies' 0.6 eV; formation energies were 0.5 eV off for Schottky and Frenkel pairs, nearly all in halides, and a like calculation of neutral oxygen vacancies was 0.8 eV off."}}, "run_times": {"this_property": ["Our DFT code, r²SCAN single point, 2 runs (8 atoms): 4 s (36 k-points) and 11 s (147 k-points) on 4 vCPUs.", "Our DFT code, r²SCAN single point with band energies, 2 runs (8 atoms, 36 k-points): 6 s (bands at 17 k-points) and 15 s (bands at 39 k-points) on 4 vCPUs (AMD EPYC).", "Our DFT code, HSE06 single point with band energies (8 atoms, 75 k-points, bands at 3 k-points): 95 s on 16 vCPUs (AMD EPYC).", "Our DFT code, r²SCAN single point with band energies (8 atoms, 75 k-points, bands at 4 k-points): 10 s on 4 vCPUs (AMD EPYC).", "Our DFT code, r²SCAN DFPT Γ-point phonons, permittivity and Born charges with their ground state (8 atoms, 75 k-points, 6×6×6 k-mesh for the density and further k-points of its own for the field's response): 44 s on 16 vCPUs (AMD EPYC).", "pydefect, finite-size charge corrections, 14 runs: 2 to 4 s each on 4 vCPUs (AMD EPYC), summing to 31 s.", "Its runs, timed or not, include those on the perfect crystal, and any on an element, but not those behind its hull of competing phases."]}}